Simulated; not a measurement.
{"formula": "Bi2InS4", "space_group": "Pbam", "property": "relaxed structure and formation energy", "method": {"name": "r²SCAN+rVV10", "program": "dft", "known_error": "On compounds with a large volume per atom in our tests, it missed measured formation enthalpies by 0.06 eV per atom and volumes by 1.7% on average. Its competing phases and elements may have used one too. Put on one zero, their energies agreed within 0.13 meV per atom in nine of ten, but about one magnetic run in fifty ended in another state."}, "notes": ["The hull is built from a list of measured and predicted phases of these elements, in the same method. Most of those were relaxed by a learned potential and then loosely by DFT, which in a few left the potential's cell as it was.", "Without spin–orbit coupling, which lowers free atoms of Tl, Pb, Bi and Po, the cohesive energy is too high.", "The states at the Fermi level are averaged over about 0.1 eV.", "A label such as S1 counts that element's sites, in the structure's order.", "The formation energy is relative to rhombohedral Bi, fcc In and orthorhombic S₈.", "Our list of phases has no other structure of this formula, so none was compared."], "caution": "Some of these results are doubtful; see the notes after them.", "values": {"formation_energy_eV_per_atom": -0.438, "energy_above_hull_meV_per_atom": 115, "cohesive_energy_eV_per_atom": 3.3, "band_gap_eV": 0.0, "states_at_fermi_level_per_eV_per_atom": 0.41, "unenhanced_sommerfeld_coefficient_mJ_per_K2_per_mol_of_atoms": 0.98, "density_g_per_cm3": 6.51, "volume_Å3_per_atom": 24.08, "magnetic_order": "none", "formation_energy_with_spin_orbit_eV_per_atom": -0.393, "band_gap_with_spin_orbit_eV": 0.0, "states_at_fermi_level_with_spin_orbit_per_eV_per_atom": 0.49, "dimensions_of_bonding": 3, "is_polar": false, "nearest_neighbours_Å": {"In–S": 2.64, "Bi–S": 2.7}, "neighbours": {"Bi": "6 S at 2.70 to 3.05 Å [BiS₆ trigonal prism]", "In": "6 S (4 at 2.64 and 2 at 2.65 Å) [InS₆ octahedron]", "S1": "2 In at 2.64 Å and 2 Bi at 2.70 and 2.96 Å", "S2": "1 In at 2.65 Å and 4 Bi (2 at 2.79 and 2 at 3.05 Å)"}, "shortest_distances_of_other_pairs_Å": {"Bi–Bi": 3.78, "In–In": 3.78, "Bi–In": 3.94}, "lowest_mixture_of_other_formulas": [{"formula": "BiInS3", "space_group": "Pnma", "share_of_atoms": 0.714, "formation_energy_eV_per_atom": -0.623, "structure_is_by_analogy": true}, {"formula": "Bi2S3", "space_group": "Pnma", "share_of_atoms": 0.238, "formation_energy_eV_per_atom": -0.454, "structure_is_from": "the Materials Project"}, {"formula": "Bi", "share_of_atoms": 0.048}], "energy_above_that_mixture_meV_per_atom": 115}, "structure": {"cell": {"a": 7.25, "b": 12.312, "c": 3.777}, "sites": [["Bi", "4g", 0.1039, 0.3434, 0], ["In", "2b", 0, 0, 0.5], ["S", "4g", 0.243, 0.0435, 0], ["S", "4h", 0.1236, 0.7971, 0.5]], "relaxed_in": "r²SCAN+rVV10", "before_relaxation": {"source": "a calculated one from the Alexandria database", "space_group": "Pbam", "cell": {"a": 7.265, "b": 12.496, "c": 3.852}, "sites": [["Bi", "4g", 0.1012, 0.3411, 0], ["In", "2b", 0, 0, 0.5], ["S", "4g", 0.2453, 0.0404, 0], ["S", "4h", 0.1262, 0.7964, 0.5]]}}, "notes_on_the_results": {"notes": ["A learned potential took the relaxation's first steps, and DFT finished it. Its relaxation looked for no distortion of lower symmetry, except any that an order of spins or orbitals brings. A separate calculation of its harmonic phonons, in the same method, gave an imaginary mode. That may mean that the crystal would distort at 0 K, but in a metal or a magnet it can also be only an error of that calculation. These values are for the structure as given.", "The values with spin–orbit coupling rest on a further run, with no atom moved. All the others leave it out. In our tests on four compounds of Pb, formation energies lay 0.12 eV per atom below measured enthalpies on average without the coupling, and 0.03 below with it. The coupling's change in the states at the Fermi level is only rough, above all near a band's edge, since its tetrahedra aren't corrected for the bands' curvature.", "No lower state came from starting with parallel or opposed spins. The first, coarse run had moments, which died in the relaxation."]}, "run_times": {"relaxation_and_ground_state": ["The learned potential PET-MAD, first guess at the structure, which DFT may not use (14 atoms): 16 s on 4 vCPUs (AMD EPYC).", "r²SCAN+rVV10 single point, 10 runs: from 8 s (14 atoms, 135 k-points, light settings) to 48 s (14 atoms, 135 k-points, spin-polarised, light settings) on 4 vCPUs, summing to 4.5 min.", "r²SCAN+rVV10 relaxation, 2 runs (14 atoms): 1.8 min (270 k-points, 5 steps) and 2.1 min (112 k-points, spin-polarised, 10 steps) on 4 vCPUs (Intel Xeon).", "r²SCAN+rVV10 relaxation (14 atoms, 112 k-points, spin-polarised, 10 steps): 38 s on 16 vCPUs (AMD EPYC).", "r²SCAN+rVV10 single point with band energies (14 atoms, 128 k-points, bands at 147 k-points): 20 s on 16 vCPUs (AMD EPYC).", "r²SCAN+rVV10 single point with density of states (14 atoms, 64 k-points, 512-point k-mesh for the density of states): 37 s on 4 vCPUs (AMD EPYC).", "r²SCAN+rVV10+SOC single point with density of states (14 atoms, 64 k-points, 512-point k-mesh for the density of states): 4 s on one H100 GPU.", "Together these used 52 vCPU-minutes and 4 s of an H100."]}}